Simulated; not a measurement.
{"formula": "Sc3MnGa3", "space_group": "C2/m", "property": "plasma frequency and Fermi velocity", "method": {"name": "r²SCAN", "program": "The DFT code and BoltzTraP2 26.3.1", "known_error": "In our tests on 28 metals, its plasma frequencies missed the measured ones by 13% in the median and were mostly too high, most of all in the magnets Fe and FeSn, at 1.7 and 2.6 times the measured."}, "notes": ["BoltzTraP2 interpolated the bands from 614 irreducible k-points. The sums over the Fermi surface are at 300 K, without spin–orbit coupling. The plasma frequency is Drude's, unscreened. All electrons are taken to have one mean free path λ, which isn't calculated. Correlations that make electrons heavier are left out.", "These are the figures of the magnetic order that is given, and can change much with that order.", "The remaining notes are on the crystal's structure and ground state.", "r²SCAN can give a metal moments that are too large, or that the real one lacks, and can choose the wrong order."], "values": {"plasma_frequency_eV": 2.26, "rms_fermi_velocity_1e5_m_per_s": 2.86, "resistivity_times_mean_free_path_1e-16_ohm_m2": 30.4, "lowest_plasma_frequency_eV": 1.44, "highest_plasma_frequency_eV": 2.95, "resistivity_times_mean_free_path_along_best_axis_1e-16_ohm_m2": 19.1, "resistivity_times_mean_free_path_along_worst_axis_1e-16_ohm_m2": 62.6, "spin_polarisation_of_current_percent": 40}, "structure": {"cell": {"a": 10.372, "b": 4.124, "c": 13.27, "beta": 109.45}, "sites": [["Sc", "4i", 0.0216, 0, 0.3782], ["Sc", "4i", 0.1036, 0, 0.9221], ["Sc", "4i", 0.2356, 0, 0.2262], ["Mn", "4i", 0.2619, 0, 0.6012], ["Ga", "4i", 0.3714, 0, 0.4527], ["Ga", "4i", 0.3863, 0, 0.9252], ["Ga", "4i", 0.4769, 0, 0.7696]], "relaxed_in": "r²SCAN", "starting_structure": "a calculated one from the Alexandria database"}, "ground_state": {"method": "r²SCAN", "program": "dft", "energy_above_hull_meV_per_atom": 24, "magnetic_order": "ferromagnetic"}, "notes_on_the_results": {"notes": ["The plasma frequency is 2.95 eV along b, 2.13 at 11° from a and 1.44 at 11° from the normal to the ab plane, with a root mean square of 2.26.", "The resistivity times λ is 19.1 × 10⁻¹⁶ Ω m² along b, 33.0 at 15° from a and 62.6 at 15° from the normal to the ab plane, with a harmonic mean of 30.4.", "The mean plasma frequency is 1.89 eV for the majority spin and 1.23 eV for the minority spin, which add in squares. In these sums the two spins have 0.20 and 0.26 states per eV and atom, with root-mean-square velocities of 3.64 and 2.07 × 10⁵ m/s. With one relaxation time, the current's spin polarisation is 40%, in favour of the majority spin."]}, "run_times": {"this_property": ["r²SCAN single point with band energies, 5 runs (14 atoms, 384 k-points, spin-polarised): from 41 s (bands at 82 k-points) to 86 s (bands at 320 k-points) on 16 vCPUs (AMD EPYC), summing to 6.0 min.", "BoltzTraP2, band interpolation and Boltzmann transport, 3 runs (14 atoms): from 4 s (20 bands, 82 irreducible k-points) to 6 s (21 bands, 614 irreducible k-points) on 4 vCPUs (Intel Xeon), summing to 15 s.", "Together these used 96 vCPU-minutes."]}}